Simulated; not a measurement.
{"formula": "K2LaAcO4", "space_group": "P2/m", "property": "elastic stiffness", "method": {"name": "r²SCAN, from the stresses under strains of about 1% with the atoms relaxed, at 0 K", "program": "dft", "known_error": "In our tests of r²SCAN on semiconductors and insulators without moments, the bulk modulus was typically 6% from the measured one (167 crystals), and the shear modulus 4%, mostly too high (57)."}, "notes": ["The constants are the independent ones, in Voigt's notation, with x along a and y in the plane of a and b.", "The first three moduli are a polycrystal's, as Hill's means of Reuss's and Voigt's bounds, and they give the sound speeds and the Debye temperature. The hydrostatic bulk modulus is a single crystal's, in the limit of zero pressure. The minimum conductivity is Cahill's estimate of what vibrations alone would carry in the same solid fully disordered, at high temperature, and isn't the crystal's.", "An elastically stable crystal can still have unstable vibrations.", "The values leave out spin–orbit coupling.", "The remaining notes are on the crystal's structure and ground state.", "The gap in r²SCAN is typically 20 to 30% too narrow, by our tests.", "With spin–orbit coupling a gap in r²SCAN is usually too narrow, so it needn't be nearer the real one than the gap without."], "values": {"bulk_modulus_GPa": 66.3, "shear_modulus_GPa": 35.5, "young_modulus_GPa": 90.4, "poisson_ratio": 0.27, "elastically_stable": true, "elastic_constants_GPa": {"C11": 157, "C12": 56.0, "C13": 30.9, "C22": 154, "C23": 31.2, "C33": 84.7, "C44": 23.7, "C55": 23.3, "C66": 50.3, "C15": 2.3, "C25": -1.9, "C35": 0.0, "C46": -2.1}, "density_g_per_cm3": 5.44, "hydrostatic_bulk_modulus_GPa": 62.3, "bulk_modulus_bounds_GPa": [62.3, 70.3], "shear_modulus_bounds_GPa": [33.0, 38.0], "universal_anisotropy_index": 0.89, "bulk_over_shear_modulus": 1.87, "young_moduli_along_x_y_z_GPa": [132, 129, 75.6], "linear_compressibilities_along_x_y_z_per_TPa": [3.32, 3.38, 9.35], "longitudinal_sound_speed_km_per_s": 4.57, "transverse_sound_speed_km_per_s": 2.55, "mean_sound_speed_km_per_s": 2.84, "debye_temperature_K": 315, "minimum_lattice_thermal_conductivity_W_per_m_K": 0.75}, "structure": {"cell": {"a": 6.56, "b": 3.785, "c": 6.614, "beta": 109.29}, "sites": [["K", "1a", 0, 0, 0], ["K", "1e", 0.5, 0.5, 0], ["La", "1f", 0, 0.5, 0.5], ["Ac", "1g", 0.5, 0, 0.5], ["O", "2m", 0.2252, 0, 0.6943], ["O", "2n", 0.2606, 0.5, 0.3035]], "relaxed_in": "r²SCAN", "starting_structure": "a calculated one from the Alexandria database"}, "ground_state": {"method": "r²SCAN", "program": "dft", "energy_above_hull_meV_per_atom": 5, "magnetic_order": "none"}, "run_times": {"this_property": ["r²SCAN relaxation in a fixed cell for the elastic constants, 9 runs (8 atoms, 120 k-points): from 6 s (1 step) to 30 s (4 steps) on 16 vCPUs, summing to 2.6 min."]}}